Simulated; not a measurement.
{"formula": "AgBiF4", "space_group": "I4_1md", "property": "band gap", "method": {"name": "HSE06, without phonons or spin–orbit coupling, but for the values that name the coupling", "program": "dft", "known_error": "In our tests on 56 compounds of Tl, Pb or Bi, HSE06 without spin–orbit coupling missed the measured gap by 0.5 eV on average, and was usually too wide."}, "notes": ["The change that spin–orbit coupling makes to the gap is from HSE06 made self-consistent with it.", "In our tests on 16 gaps under 4 eV, HSE06 with the coupling was 0.2 eV narrower than measured on average, and it can be 1 eV narrower in an ionic crystal.", "Coordinates of k are in the reciprocal axes of the conventional cell."], "caution": "The crystal's structure or ground state is in some doubt; see the notes after the results.", "values": {"band_gap_eV": 4.78, "gap_type": "indirect", "valence_top_at": "Γ", "conduction_bottom_at": "zone-boundary point k = (0.5, 0, 0.5)", "least_direct_gap_eV": 4.93, "least_direct_gap_at": "zone-boundary point k = (0.5, 0, 0.5)", "band_gap_with_spin_orbit_eV": 3.98, "least_direct_gap_with_spin_orbit_eV": 4.16}, "structure": {"cell": {"a": 7.656, "c": 7.494}, "sites": [["Ag", "4a", 0, 0, 0], ["Bi", "4a", 0, 0, 0.4922], ["F", "8b", 0, 0.1878, 0.2765], ["F", "8b", 0, 0.2035, 0.7362]], "relaxed_in": "r²SCAN", "starting_structure": "a calculated one from the Alexandria database"}, "ground_state": {"method": "r²SCAN", "program": "dft", "energy_above_hull_meV_per_atom": 92, "band_gap_eV": 3.48, "band_gap_with_spin_orbit_eV": 2.8, "magnetic_order": "none"}, "notes_on_the_results": {"notes": ["The remaining notes are on the crystal's structure and ground state.", "Another structure of this formula, one from Alexandria in space group P4/mmm, lies 73 meV per atom below the crystal."]}, "run_times": {"this_property": ["HSE06 single point with band energies, 2 runs (12 atoms, 3×3×3 k-mesh): 14 s (bands at 3 k-points) and 29 s (bands at 6 k-points) on 16 vCPUs (AMD EPYC).", "HSE06+SOC single point with band energies (12 atoms, 3×3×3 k-mesh, bands at 3 k-points): 2.1 min on 16 vCPUs (AMD EPYC).", "Together these used 45 vCPU-minutes."]}}